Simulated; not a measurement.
{"formula": "YVO4", "space_group": "I4_1/amd", "property": "the electronic and static permittivities, Born charges and optical vibrations at Γ", "method": {"name": "the dielectric response, starting from the crystal as relaxed in PBE+D3", "program": "our DFT code", "run_in": "PBE+D3", "as_run": ["Our DFT code calculated the response to a field and the vibrations at Γ by perturbation theory in PBE+D3, for the relaxed crystal."], "by_quantity": ["birefringence: PBE+D3, of the electrons alone, at long wavelengths; in size", "refractive index: PBE+D3, of the electrons alone, at long wavelengths"], "in_general": "Perturbation theory gives the electronic permittivity and, except in most magnets, the Born charges. Where it can't take the ground state's functional, another stands in. Harmonic vibrations give the ions' part. Against measurements, r²SCAN's electronic permittivity was typically 5% off (HSE06's 2%), at worst 31% high or 66% low, and the top frequency 3%. Across 120 crystals, r²SCAN's static permittivity was typically 4% off below 20, and 21% above. Our DFT code gives the electrons' response and force constants. A repeat uses VASP. Our own scripts take slopes where runs give only forces or Berry phases, impose symmetry and sum rules, find the modes, and apply Gonze and Lee's formulas."}, "notes": ["Our DFT code calculated the response to a field and the vibrations at Γ by perturbation theory in PBE+D3, for the relaxed crystal."], "structure": {"origin_choice": 2, "cell": {"a": 7.136, "c": 6.29}, "sites": [["Y", "4a", 0, 0.75, 0.125], ["V", "4b", 0, 0.25, 0.375], ["O", "16h", 0, 0.0651, 0.2011]], "relaxed_in": "PBE+D3", "starting_structure": "a measured one from the Crystallography Open Database"}, "values": {"electronic_permittivity": 4.24, "static_permittivity": 12.0, "refractive_index": 2.06, "birefringence": 0.204, "lowest_optical_vibration_at_Γ_in_cm⁻¹": 85, "highest_vibration_at_Γ_without_the_longitudinal_shift_in_cm⁻¹": 892, "highest_vibration_at_Γ_with_the_longitudinal_shift_in_cm⁻¹": 941}, "notes_on_the_results": {"notes": ["Electronic permittivity ε∞, with the ions held: 3.96 in the plane of a and b and 4.81 along c, with a mean of 4.24. Well below the gap and above the vibrations, the mean gives a refractive index of 2.060, and the birefringence is 0.204, with the higher index for a field along c.", "Born charges in e, as means over directions: Y +4.43, V +3.74 (principal values +3.30, +3.30 and +4.62), O −2.04 (principal values −3.89, −1.45 and −0.78).", "Static permittivity, with the ions free and the cell held: 9.92 in the plane of a and b and 16.1 along c, with a mean of 12.0. Of the 7.73 that the ions add to the mean, 3.22 comes from the vibration at 222 cm⁻¹ (kinetic energy 52% Y and 43% O), 1.93 from that at 191 cm⁻¹ (41% O, 36% Y and 23% V) and 1.06 from that at 251 cm⁻¹ (80% O and 20% Y). The polar vibrations' mean frequency, weighted by what each adds and taken over inverse squares, is 237 cm⁻¹.", "Optical vibrations at Γ, without the longitudinal shift, run from 85 to 892 cm⁻¹, and number 33. The lowest one's kinetic energy is 100% O, and the highest one's 100% O. With the field that a long polar wave brings, the highest frequency in any direction is 941 cm⁻¹, and that vibration's kinetic energy is 66% O and 33% V."]}, "run_times": {"this_calculation": ["Our DFT code, PBE+D3 DFPT Γ-point phonons, permittivity and Born charges with their ground state (12 atoms, 5×5×5 k-mesh, 6×6×6 k-mesh for the field's response in a reduced basis): 48 s on 16 vCPUs (AMD EPYC)."]}}